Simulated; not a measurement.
{"formula": "CsTb(CO3)2", "space_group": "C2/c", "property": "relaxed structure and formation energy", "method": {"name": "r²SCAN", "program": "our DFT code", "known_error": "On compounds of trivalent lanthanides with 4f in the core in our tests, it missed measured volumes by 1.5% and five formation enthalpies by 0.1 eV per atom on average. Its competing phases and elements may have used any of our builds. Put on one zero, their energies agreed within 0.13 meV per atom in nine of ten, but about one magnetic run in fifty ended in another state."}, "notes": ["A learned potential took the relaxation's first steps, and DFT finished it. No distortion of lower symmetry was looked for, except any that an order of spins or orbitals brings, so the crystal may be unstable against one.", "The hull is built from a list of measured and predicted phases of these elements, in the same method. Most of those were relaxed by a learned potential and then loosely by DFT, which in a few left the potential's cell as it was.", "A label such as O1 counts that element's sites, in the structure's order.", "Our list of phases has no other structure of this formula, so none was compared.", "Tb is calculated as trivalent, with its 4f electrons held in the core, so their moment and levels are left out. Its PAW file is pslibrary's, regenerated with an added f projector that was set by agreement with VASP.", "Holding 4f in the core leaves false steps in formation energy from one lanthanide to the next. In our tests against measurement, and relative to La₂O₃, the sesquioxides in plain r²SCAN are bound too weakly by 0.4 eV for each Pr, 0.25 for Nd and 0.1 for Sm, and too strongly by up to 0.1 for Tb to Er and 0.2 for Tm. Gd's and Lu's, with 4f in the valence, are 0.15 and 0.2 too weak on that scale. The steps are smaller in alloys. The energy above the hull mostly cancels these steps. A frozen 4f shell overstates the lanthanides' contraction. In our r²SCAN tests against measured cells, insulators' volumes were typically 2% too large with Pr or Nd and 1 to 2% too small with Dy to Tm, against 0.5% too large with Y, La or Lu. Tb's filled 4f level can really lie above the anions' bands, and narrow the gap greatly. Tb₂O₃'s measured optical gap is 3.8 eV (quoted by Gillen et al., arXiv:1208.0503), while in our test HSE06 gave 5.1 with Tb's 4f shell frozen.", "The gap in r²SCAN is usually too narrow, unless a real 4f level lies inside it."], "values": {"formation_energy_eV_per_atom": -2.31, "energy_above_hull_meV_per_atom": 0, "band_gap_eV": 4.89, "gap_is_direct": true, "least_direct_gap_eV": 4.89, "density_g_per_cm3": 4.78, "volume_Å3_per_atom": 14.32, "magnetic_order_without_4f_moments": "none", "dimensions_of_bonding": 3, "is_polar": false, "nearest_neighbours_Å": {"C–O": 1.27, "Tb–O": 2.33, "Cs–O": 2.98}, "neighbours": {"Cs": "10 O at 2.98 to 3.37 Å and 4 C (2 at 3.24 and 2 at 3.26 Å) [2 more O at 3.68 Å]", "Tb": "8 O at 2.33 to 2.53 Å", "C": "3 O (1 at 1.27, 1 at 1.28 and 1 at 1.31 Å) and 2 Cs at 3.24 and 3.26 Å", "O1": "1 C at 1.31 Å, 2 Tb at 2.36 and 2.53 Å and 1 Cs at 3.06 Å", "O2": "1 C at 1.27 Å, 1 Tb at 2.33 Å and 2 Cs at 3.35 and 3.37 Å", "O3": "1 C at 1.28 Å, 1 Tb at 2.35 Å and 2 Cs at 2.98 and 3.05 Å"}, "lowest_mixture_of_other_formulas": [{"formula": "Tb2(CO3)3", "space_group": "I2_13", "share_of_atoms": 0.7, "formation_energy_eV_per_atom": -2.451, "structure_is_by_analogy": true}, {"formula": "Cs2CO3", "space_group": "P2_1/c", "share_of_atoms": 0.3, "formation_energy_eV_per_atom": -1.882, "structure_is_from": "the Materials Project"}], "energy_above_that_mixture_meV_per_atom": -30}, "structure": {"cell": {"a": 9.04, "b": 9.241, "c": 7.34, "beta": 110.93}, "sites": [["Cs", "4e", 0, 0.0963, 0.25], ["Tb", "4e", 0, 0.5925, 0.25], ["C", "8f", 0.219, 0.3711, 0.2363], ["O", "8f", 0.0832, 0.3793, 0.0919], ["O", "8f", 0.1776, 0.2234, 0.7572], ["O", "8f", 0.2402, 0.4645, 0.3727]], "relaxed_in": "r²SCAN", "before_relaxation": {"source": "a calculated one from the Alexandria database", "space_group": "C2/c", "cell": {"a": 9.109, "b": 9.369, "c": 7.499, "beta": 111.66}, "sites": [["Cs", "4e", 0, 0.0987, 0.25], ["Tb", "4e", 0, 0.5927, 0.25], ["C", "8f", 0.22, 0.3709, 0.2335], ["O", "8f", 0.0831, 0.3796, 0.0886], ["O", "8f", 0.1766, 0.2241, 0.7578], ["O", "8f", 0.2419, 0.4646, 0.3684]]}}, "notes_on_the_results": {"notes": ["Through its 8 O, Tb shares edges with 2 Tb and 2 C, and corners with 4 C. Through its 3 O, C shares an edge with 1 Tb, and corners with 2 Tb. That count leaves out Cs.", "The formation energy is relative to bcc Cs, hcp Tb (taken without spin, though weak 5d moments would lower that metal by about 20 meV per atom in r²SCAN with 4f frozen), graphite and O₂ molecules.", "The relaxed crystal is itself among the listed phases, one from Alexandria.", "No moments survive from a start with parallel spins.", "The band gap is direct, at the zone-boundary point k = (0, 1, 0). Here k is in the reciprocal axes of the conventional cell."]}, "run_times": {"relaxation_and_ground_state": ["The learned potential PET-OMat, first guess at the structure, which DFT may not use (20 atoms): 10 s on 4 vCPUs (Intel Xeon).", "Our DFT code, r²SCAN single point (20 atoms, 45 k-points, spin-polarised): 27 s on 4 vCPUs (Intel Xeon).", "Our DFT code, r²SCAN single point (20 atoms, 144 k-points): 21 s on 16 vCPUs (Intel Xeon).", "Our DFT code, r²SCAN relaxation (20 atoms, 45 k-points, 7 steps): 12 s on 16 vCPUs (Intel Xeon).", "Our DFT code, r²SCAN single point with band energies (20 atoms, 45 k-points, bands at 78 k-points): 23 s on 16 vCPUs (Intel Xeon).", "Our DFT code, r²SCAN single point with band energies (20 atoms, 45 k-points, bands at 5 k-points): 25 s on 4 vCPUs (Intel Xeon).", "Together these used 19 vCPU-minutes."]}}